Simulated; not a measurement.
{"formula": "ScFeAl4", "space_group": "Pmma", "property": "altermagnetism and spin splitting", "method": {"name": "r²SCAN", "program": "dft", "known_error": "Its classing of a given order agreed with a second analysis for all 137 antiferromagnets in our tests, so it is as sure as the calculated order and structure."}, "notes": ["In the calculated order, spins are opposed in all of the Fe–Fe pairs at 3.91 Å and in none at 4.61 Å. The real crystal's pattern can be another.", "The remaining notes are on the crystal's structure and ground state.", "r²SCAN puts the magnetic metals Cr, Fe and Co too low in energy beside many of their compounds, so one that has been made can seem unstable, most of all where that element is among its competing phases.", "r²SCAN can give a metal moments that are too large, or that the real one lacks, and can choose the wrong order."], "structure": {"cell": {"a": 7.595, "b": 3.907, "c": 6.513}, "sites": [["Sc", "2e", 0.25, 0, 0.384], ["Fe", "2e", 0.25, 0, 0.7998], ["Al", "2a", 0, 0, 0], ["Al", "2f", 0.25, 0.5, 0.0481], ["Al", "4j", 0.0668, 0.5, 0.6889]], "relaxed_in": "r²SCAN", "starting_structure": "a calculated one from the Alexandria database"}, "values": {"is_altermagnet": false, "largest_spin_moment_within_a_sphere_μB": 1.23}, "ground_state": {"method": "r²SCAN", "program": "dft", "energy_above_hull_meV_per_atom": 91, "magnetic_order": "antiferromagnetic"}, "notes_on_the_results": {"notes": ["It isn't an altermagnet, since a translation takes one spin's atoms to the other's, which makes the two spins' bands the same at every k-point. None of the orders that were searched is one."]}}